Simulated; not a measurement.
{"formula": "La3Cu2Sn4", "space_group": "C2/m", "property": "orbital make-up of the electronic states", "method": {"name": "r²SCAN, with Löwdin's projections of the states", "program": "our DFT code", "known_error": "In our tests on 61 crystals, our DFT code and VASP agreed within 0.05 eV on a centre and 1 point on a share nine times in ten, but another choice of orbitals often changes a share by 10 to 60% of itself, and typically moves a centre by 0.1 eV, or by 0.3 for an early metal's d and 0.7 for a metal's p."}, "notes": ["Our DFT code projects the states on free atoms' orbitals, made orthogonal by Löwdin's method, and our own script averages over energy, so counts and shares are approximate.", "A shell's centre is the mean energy of the middle 80% of its filled states, over all its element's atoms, and its marks are the means around their 10% and 90% points. Its count includes its share of the bonds, so a formally empty shell has one too.", "Energies are from the Fermi level, and states are counted down to −12 eV, or −17 for La 5d, Sn 5s and Sn 5p. A shell may have gaps between its marks, so its centre is a mean and needn't be a level. Weight in a distant band can pull a mark far out, and the centre too.", "Densities of states are of both spins, and are converged to about 5%, except beside narrow peaks and in dips. Those at the Fermi level are averaged over about 0.1 eV, so beside a steep edge they take in its tail.", "The rest of the states lies in shells that aren't named, such as most elements' outer s, or in no orbital, as between the atoms. Most metals' empty p shells aren't projected on, so their neighbours' counts and shares take in part of that weight.", "The d shell of La is wide enough to take in part of the neighbours' states, so its weight in the filled states and at the Fermi level can be too high.", "The f shell of La is empty in the free atom, so its count is mixed in from other states, and its weight in the filled states and at the Fermi level depends much on the projection.", "These states are calculated without spin–orbit coupling, which would split Sn 5p."], "caution": "The crystal's structure or ground state is in some doubt; see the notes after the results.", "values": {"filled_shells": {"La 5d": {"electrons_per_atom": 2.2, "centre_eV": -2.14, "lower_mark_eV": -6.7, "upper_mark_eV": -0.3}, "La 4f": {"electrons_per_atom": 0.1, "centre_eV": -1.62, "lower_mark_eV": -4.6, "upper_mark_eV": -0.2}, "Cu 3d": {"electrons_per_atom": 9.7, "centre_eV": -3.16, "lower_mark_eV": -3.6, "upper_mark_eV": -2.3}, "Sn 5s": {"electrons_per_atom": 1.4, "centre_eV": -7.53, "lower_mark_eV": -8.9, "upper_mark_eV": -3.9}, "Sn 5p": {"electrons_per_atom": 2.9, "centre_eV": -2.38, "lower_mark_eV": -5.0, "upper_mark_eV": -0.8}}, "states_at_the_fermi_level_per_eV_per_atom": 0.35, "mean_states_per_eV_per_atom_in_ranges_from_the_fermi_level": {"−1.5 to 0 eV": 0.61, "−0.3 to 0 eV": 0.47, "0 to 0.3 eV": 0.27, "0 to 1.5 eV": 0.59}, "shares_at_the_fermi_level_percent": {"La 5d": 54, "Sn 5p": 28, "La 4f": 6, "Cu 3d": 5, "Sn 5s": 2, "the rest": 5}, "states_at_the_fermi_level_per_eV_per_atom_of_its_element": {"La 5d": 0.58, "La 4f": 0.062, "Cu 3d": 0.075, "Sn 5s": 0.015, "Sn 5p": 0.22}}, "structure": {"cell": {"a": 11.571, "b": 4.662, "c": 8.979, "beta": 105.07}, "sites": [["La", "2a", 0, 0, 0], ["La", "4i", 0.367, 0, 0.3142], ["Cu", "4i", 0.3186, 0, 0.6414], ["Sn", "4i", 0.0882, 0, 0.3986], ["Sn", "4i", 0.2923, 0, 0.925]], "relaxed_in": "r²SCAN", "starting_structure": "a calculated one from the Alexandria database"}, "ground_state": {"method": "r²SCAN", "program": "our DFT code", "energy_above_hull_meV_per_atom": 23, "magnetic_order": "none"}, "notes_on_the_results": {"notes": ["Within 1.5 eV of the Fermi level the density of states, per eV and atom and averaged over about 0.1 eV, is highest (1.39) at the upper end of that range. Within 1.5 eV of the Fermi level it is lowest (0.25) at +0.20 eV.", "The remaining notes are on the crystal's structure and ground state.", "Started from a learned potential's guess instead, DFT relaxes the crystal into another form, with space group C2/m and 26.74 Å³ per atom, which is 23 meV per atom lower.", "The crystal lies 23 meV per atom above another structure of this formula, one from Alexandria in space group C2/m too but with its atoms arranged differently."]}, "run_times": {"this_property": ["Our DFT code, r²SCAN single point with density of states (9 atoms, 256 k-points, 1,800-point k-mesh for the density of states): 48 s on 16 vCPUs (AMD EPYC)."]}}